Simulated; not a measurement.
{"formula": "Si", "space_group": "Cmcm", "property": "point defect", "of": {"defect": "Si vacancy", "site": ["Si", "8f", 0, 0.0287, 0.0906]}, "method": {"name": "HSE06 supercell at one k-point, with the atoms held where r²SCAN left them after a search in PBEsol, and corrected for its size", "program": "VASP 6.6.1, with our DFT code for the band gap and the permittivities, and pydefect 0.10.1 for the correction", "known_error": "This sort of defect wasn't checked systematically, but donors' levels deeper than 0.1 eV were 0.3 eV from measured ones on average, and anion vacancies' 0.5 eV."}, "notes": ["In silicon so small a cell misses the pairing of the vacancy's bonds, so +1 comes out stable, which it isn't, and in r²SCAN the levels were 0.4 eV off."], "caution": "Some of these results are doubtful; see the notes after them.", "structure": {"cell": {"a": 3.83, "b": 10.719, "c": 12.685}, "sites": [["Si", "8f", 0, 0.0287, 0.0906], ["Si", "8f", 0, 0.2427, 0.0549], ["Si", "8f", 0, 0.4287, 0.1573]], "relaxed_in": "r²SCAN", "starting_structure": "a calculated one from the Materials Project"}, "values": {"host_band_gap_eV": 1.03, "stable_charges": [0, -1], "transition_levels": [{"charges": "0/-1", "above_valence_band_eV": 0.75, "below_conduction_band_eV": 0.29}]}, "ground_state": {"method": "r²SCAN", "program": "our DFT code", "energy_above_hull_meV_per_atom": 110, "magnetic_order": "none"}, "notes_on_the_results": {"notes": ["Charges from +2 to −4 were calculated, in a supercell of 60 atoms whose images lie 10.7 Å apart. There, at one mean-value k-point, away from Γ, VASP relaxed 24 defect structures with PBEsol, and then, with r²SCAN, the best at each charge that the defect held. A relaxation stops, often at its first step in the second functional, once it is predicted to gain under 4 meV more in the first or 8 meV in the second, and that gain is counted. One that runs out of steps may have up to 50 meV left. The size correction (after Kumagai and Oba) uses a static permittivity of 10.4 to 12.9 by axis. Of three sites it is on the one that is lowest at a charge of 0, by 0.18 and 0.33 eV in PBEsol. Its other charges were started only there, and on another site its levels may differ.", "VASP then ran HSE06 on five of the defect's structures and on the perfect cell, with the atoms held. Those are the states that were stable in r²SCAN or might become so, and the hybrid hasn't tested any other charge. The valence-band top is the perfect cell's highest level, moved by r²SCAN's step from its k-point to the true top, and the gap of 1.0 eV is HSE06's by our DFT code.", "As the Fermi level rises through the gap, the defect's charge goes from 0 to −1. (0/−1) lies 0.75 eV above the valence-band top and 0.29 eV below the conduction-band bottom. No positive state was found to be stable in the gap (though the crossing (+1/0) lies only 0.13 eV inside the valence band).", "Counting from the valence-band top, the study from r²SCAN's energies, in the same gap, has (0/−1) at 0.71 eV.", "At a charge of 0, its 4 nearest Si (at first 2.34 to 2.38 Å away) move by 0.1 to 0.3 Å inwards. At a charge of −1, with one unpaired electron and 54% of the atoms' spin on two Si, its 4 nearest Si (at first 2.34 to 2.38 Å away) move by 0.1 to 0.4 Å inwards.", "The remaining notes are on the crystal's structure and ground state.", "Another structure of this formula, a measured one (COD 4104917) in space group Fd-3m, lies 110 meV per atom below the crystal.", "At its size, the gap in r²SCAN is typically 20 to 40% too narrow, by our tests, and can be under half the real one."]}, "run_times": {"this_property": ["Our DFT code, r²SCAN single point (12 atoms, 40 k-points): 6 s on 4 vCPUs (AMD EPYC).", "Our DFT code, HSE06 single point with band energies (12 atoms, 96 k-points, bands at 2 k-points): 2.2 min on 16 vCPUs (AMD EPYC).", "Our DFT code, r²SCAN single point with band energies (12 atoms, 96 k-points, bands at 4 k-points): 9 s on 4 vCPUs (AMD EPYC).", "Our DFT code, r²SCAN DFPT Γ-point phonons, permittivity and Born charges with their ground state (12 atoms, 180 k-points, 640-point k-mesh for the density and further k-points of its own for the field's response): 2.1 min on 16 vCPUs (AMD EPYC).", "pydefect, finite-size charge corrections, 29 runs: 2 to 3 s each on 4 vCPUs, summing to 69 s.", "Its runs, timed or not, include those on the perfect crystal, and the semilocal search for the defect's structures."]}}